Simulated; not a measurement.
{"series": "Core levels after adsorption of the compounds M(acac)2 on α-cristobalite SiO₂(101) with 4.9 single silanols per nm²", "what_changes": "the central atom M", "about": "These values are gathered from the members' own records, and the series may have further members that aren't given here. A pair of members is compared in the methods that have both. The methods disagree on it if two put it in opposite orders, each by more than any stated margin, and it's otherwise too close to tell if one is within that margin. Signs are counted likewise. A percentage is null where the mean size is within the margin. Agreement between methods doesn't show that they're right.", "quantities": [{"quantity": "shift of the named atom's line from the free molecule's, in eV", "methods_and_checks": ["Plane-wave PAW DFT in VASP 6.6.1, as the difference of total energies with and without a core hole, corrected on a surface for the hole's periodic images. Each functional takes the same structure, which r²SCAN+rVV10 in our DFT code relaxed, mostly from a learned potential's proposal. Each element's binding energies are tied to one measured line, so the functionals' agreement on their size shows little, and it's their changes between members that test them. The runs have a frozen core, and on our test molecules r²SCAN's 2p shifts of Al, Si, P and S were on average 6 to 7% larger than all-electron PySCF's, by up to 0.6 eV, and some metals' were off by as large a share or more. A small shift whose initial- and final-state parts nearly cancel can be off by a larger one. A member with unlike atoms of an element gives the sort that its note names. Unless the quantity names an element, that atom can be of another element from one member to the next, as the one that binds comes first. Outside metals each face has its own zero, its vacuum level, so a change of binding energy between faces includes that of their potentials, and spectra wouldn't show it as it stands. Members can differ in their site and coverage, and their own records have the known errors."], "members": [{"member": "Ni(acac)2", "note": "2p3/2 of Ni in Ni(acac)2 (which has no bond to the surface), bonded to 4 O; counted from free Ni(acac)2's Ni bonded to 4 O; its own record has a doubt; its sort is unchecked against measurements", "r²SCAN": 0.77, "HSE06": 0.8, "PBEsol": 0.73}, {"member": "Pd(acac)2", "note": "3d5/2 of Pd in Pd(acac)2 (which has no bond to the surface), bonded to 4 O; counted from free Pd(acac)2's Pd bonded to 4 O; its sort is unchecked against measurements", "r²SCAN": 0.72, "HSE06": 0.73, "PBEsol": 0.67}], "agreement": {"margin": 0.1, "all methods": {"on_each_member's_sign": {"agree": 2, "disagree": 0}, "on_each_pair's_order": {"agree": 0, "disagree": 0, "too_close_to_tell": 1}}, "HSE06 against r²SCAN": {"on_each_member's_sign": {"agree": 2, "disagree": 0}, "on_each_pair's_order": {"agree": 0, "disagree": 0, "too_close_to_tell": 1}, "mean_difference": 0.02, "mean_absolute_difference_as_percent_of_the_mean_size": 2.7, "mean_absolute_difference_in_changes_between_members_as_percent_of_their_mean_size": null}, "PBEsol against r²SCAN": {"on_each_member's_sign": {"agree": 2, "disagree": 0}, "on_each_pair's_order": {"agree": 0, "disagree": 0, "too_close_to_tell": 1}, "mean_difference": -0.045, "mean_absolute_difference_as_percent_of_the_mean_size": 6.0, "mean_absolute_difference_in_changes_between_members_as_percent_of_their_mean_size": null}}}, {"quantity": "O 1s binding energy from the clean face's vacuum level, in eV", "methods_and_checks": ["Plane-wave PAW DFT in VASP 6.6.1, as the difference of total energies with and without a core hole, corrected on a surface for the hole's periodic images. Each functional takes the same structure, which r²SCAN+rVV10 in our DFT code relaxed, mostly from a learned potential's proposal. Each element's binding energies are tied to one measured line, so the functionals' agreement on their size shows little, and it's their changes between members that test them. The runs have a frozen core, and on our test molecules r²SCAN's 2p shifts of Al, Si, P and S were on average 6 to 7% larger than all-electron PySCF's, by up to 0.6 eV, and some metals' were off by as large a share or more. A small shift whose initial- and final-state parts nearly cancel can be off by a larger one. A member with unlike atoms of an element gives the sort that its note names. Unless the quantity names an element, that atom can be of another element from one member to the next, as the one that binds comes first. Outside metals each face has its own zero, its vacuum level, so a change of binding energy between faces includes that of their potentials, and spectra wouldn't show it as it stands. Members can differ in their site and coverage, and their own records have the known errors."], "members": [{"member": "Ni(acac)2", "note": "1s of O in Ni(acac)2 (which has no bond to the surface), bonded to C and Ni; its sort is unchecked against measurements", "r²SCAN": 537.93, "HSE06": 537.88, "PBEsol": 538.03}, {"member": "Pd(acac)2", "note": "1s of O in Pd(acac)2 (which has no bond to the surface), bonded to C and Pd; its sort is unchecked against measurements", "r²SCAN": 537.88, "HSE06": 537.85, "PBEsol": 537.99}], "agreement": {"margin": 0.1, "all methods": {"on_each_member's_sign": {"agree": 2, "disagree": 0}, "on_each_pair's_order": {"agree": 0, "disagree": 0, "too_close_to_tell": 1}}, "HSE06 against r²SCAN": {"on_each_member's_sign": {"agree": 2, "disagree": 0}, "on_each_pair's_order": {"agree": 0, "disagree": 0, "too_close_to_tell": 1}, "mean_difference": -0.04, "mean_absolute_difference_as_percent_of_the_mean_size": 0.0, "mean_absolute_difference_in_changes_between_members_as_percent_of_their_mean_size": null}, "PBEsol against r²SCAN": {"on_each_member's_sign": {"agree": 2, "disagree": 0}, "on_each_pair's_order": {"agree": 0, "disagree": 0, "too_close_to_tell": 1}, "mean_difference": 0.105, "mean_absolute_difference_as_percent_of_the_mean_size": 0.0, "mean_absolute_difference_in_changes_between_members_as_percent_of_their_mean_size": null}}}, {"quantity": "C 1s binding energy from the clean face's vacuum level, in eV", "methods_and_checks": ["Plane-wave PAW DFT in VASP 6.6.1, as the difference of total energies with and without a core hole, corrected on a surface for the hole's periodic images. Each functional takes the same structure, which r²SCAN+rVV10 in our DFT code relaxed, mostly from a learned potential's proposal. Each element's binding energies are tied to one measured line, so the functionals' agreement on their size shows little, and it's their changes between members that test them. The runs have a frozen core, and on our test molecules r²SCAN's 2p shifts of Al, Si, P and S were on average 6 to 7% larger than all-electron PySCF's, by up to 0.6 eV, and some metals' were off by as large a share or more. A small shift whose initial- and final-state parts nearly cancel can be off by a larger one. A member with unlike atoms of an element gives the sort that its note names. Unless the quantity names an element, that atom can be of another element from one member to the next, as the one that binds comes first. Outside metals each face has its own zero, its vacuum level, so a change of binding energy between faces includes that of their potentials, and spectra wouldn't show it as it stands. Members can differ in their site and coverage, and their own records have the known errors."], "members": [{"member": "Ni(acac)2", "note": "1s of C in Ni(acac)2 (which has no bond to the surface), bonded to O and 2 C; its own record has a doubt; its sort is unchecked against measurements. Its energy was slow to settle, probably as electrons drifted into a level that the hole pulls down, so every functional's value may include some or all of that transfer.", "HSE06": 292.89, "PBEsol": 292.45}, {"member": "Pd(acac)2", "note": "1s of C in Pd(acac)2 (which has no bond to the surface), bonded to O and 2 C; its sort is unchecked against measurements", "r²SCAN": 292.65, "HSE06": 292.93, "PBEsol": 292.59}]}]}